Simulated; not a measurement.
{"formula": "K2CeSi3O9", "space_group": "P6_3/m", "property": "band gap", "method": {"name": "HSE06, without phonons or spin–orbit coupling, but for the values that name the coupling", "program": "dft", "known_error": "In our three tests on gaps that end in an empty f level, HSE06 without spin–orbit coupling lay 0 to 1.1 eV above the measured optical gap."}, "values": {"band_gap_eV": 4.07, "gap_type": "direct", "valence_top_at": "M", "conduction_bottom_at": "M", "least_direct_gap_eV": 4.07, "band_gap_with_spin_orbit_eV": 4.0}, "structure": {"cell": {"a": 7.074, "c": 10.53}, "sites": [["K", "4f", "1/3", "2/3", 0.0517], ["Ce", "2b", 0, 0, 0], ["Si", "6h", 0.3955, 0.1202, 0.25], ["O", "6h", 0.481, 0.3833, 0.25], ["O", "12i", 0.0106, 0.7435, 0.6204]], "relaxed_in": "r²SCAN", "starting_structure": "a guess, made by putting other elements into another crystal's structure, and relaxing or resizing it with learned potentials"}, "ground_state": {"method": "r²SCAN", "program": "dft", "energy_above_hull_meV_per_atom": 0, "band_gap_eV": 2.38, "magnetic_order": "none"}, "notes_on_the_results": {"notes": ["The conduction bands are as low at K, to within 0.01 eV.", "The gap with spin–orbit coupling is HSE06's, less the 0.07 eV that the coupling takes from the gap in r²SCAN on this structure."]}, "run_times": {"this_property": ["HSE06 single point with band energies (30 atoms, 48 k-points, bands at 4 k-points): 6.8 min on 16 vCPUs (Intel Xeon).", "r²SCAN+SOC single point with band energies (30 atoms, 48 k-points, with a search for the band edges over many further k-points): 34 s on 16 vCPUs (Intel Xeon).", "Together these used 2.0 vCPU-hours.", "Of these, the runs added for a study of the band edges with spin–orbit coupling (methods run: r²SCAN+SOC) used 9.1 vCPU-minutes.", "A calculation may also rest on runs that weren't added for it."]}}